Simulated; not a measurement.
{"material": "amorphous Si₅₉Sr₃₃Ca₈ oxynitride with 49% N", "nominal_atomic_percent": {"Ca": 3.51, "N": 27.48, "O": 28.6, "Si": 25.91, "Sr": 14.49}, "how_its_cells_were_made": "The learned potential PET-MAD-S 1.6 cooled 6 melts of about 102 atoms (starting temperature 3500 to 4200 K) at 77 to 92 K/ps, with its pressure corrected to DFT's, to 45% of their starting temperature, and then to 300 K in a few ps. VASP, in r²SCAN+rVV10 without spin, then relaxed each glass's atoms and volume at 0 K. Springs kept the hot anions from pairing. So fast a quench leaves more disorder than a real glass has, and the composition may really crystallise or unmix.", "cell": "Number 3 of 6. One cell's values scatter about the glass's.", "atoms_in_the_cell": {"Ca": 4, "N": 28, "O": 29, "Si": 26, "Sr": 15}, "structure": {"method": "A learned potential's quench, last relaxed in r²SCAN+rVV10 by our DFT code.", "cubic_cell_side_angstrom": 11.318, "positions_angstrom": {"Ca": [[5.42, 8.22, 1.9], [2.24, 10.78, 1.88], [10.57, 2.1, 6.89], [0.75, 1.5, 10.58]], "N": [[7.3, 11.05, 7.95], [10.59, 8.66, 8.81], [8.72, 6.66, 5.17], [11.27, 5.98, 6.41], [1.99, 6.41, 10.84], [6.73, 5.5, 9.46], [6.38, 6.21, 6.75], [1.31, 2.18, 8.19], [0.12, 3.45, 5.01], [9.01, 6.33, 8.06], [0.88, 10.95, 9.2], [9.84, 1.93, 0.35], [10.63, 5.39, 3.8], [6.11, 10.65, 4.38], [7.48, 8.23, 8.55], [9.53, 10.79, 10.26], [2.45, 2.87, 3.37], [2.42, 4.99, 7.75], [1.17, 4.09, 1.0], [6.64, 6.42, 0.92], [9.17, 4.16, 6.17], [3.45, 0.46, 4.11], [8.87, 1.89, 8.89], [2.11, 5.76, 5.09], [2.29, 11.02, 6.73], [6.39, 7.77, 4.26], [9.23, 6.99, 2.16], [8.96, 7.42, 10.78]], "O": [[2.04, 7.68, 7.15], [7.9, 4.08, 0.24], [7.56, 8.91, 1.34], [0.9, 1.03, 4.93], [0.25, 2.08, 2.52], [5.26, 4.28, 0.04], [0.45, 4.35, 9.65], [8.34, 9.65, 6.22], [3.99, 8.13, 10.9], [0.17, 11.19, 1.18], [1.81, 8.66, 1.09], [4.49, 2.59, 5.37], [10.72, 8.16, 4.04], [6.01, 2.1, 8.28], [4.53, 10.42, 1.97], [1.47, 9.98, 4.22], [4.1, 9.17, 4.31], [10.16, 11.02, 7.48], [8.85, 3.28, 3.49], [9.2, 0.43, 2.55], [5.13, 2.39, 2.81], [2.72, 3.78, 10.05], [2.47, 1.63, 0.86], [8.7, 1.08, 5.85], [3.41, 0.58, 8.98], [7.22, 0.96, 10.53], [3.53, 6.86, 1.9], [6.36, 5.06, 4.39], [5.67, 9.21, 6.65]], "Si": [[0.56, 5.17, 4.96], [8.08, 7.33, 0.96], [10.61, 10.35, 9.03], [6.68, 5.12, 11.13], [4.63, 10.65, 3.57], [3.96, 2.11, 3.9], [10.41, 0.95, 1.66], [2.07, 11.18, 5.09], [1.73, 3.74, 8.63], [7.21, 6.46, 8.17], [7.28, 1.29, 8.81], [6.97, 6.42, 5.13], [1.96, 0.54, 8.18], [9.75, 6.89, 3.74], [9.53, 5.81, 6.51], [0.95, 2.37, 4.07], [1.65, 6.16, 6.79], [1.8, 2.78, 1.76], [9.79, 4.0, 4.58], [7.13, 9.37, 7.38], [5.66, 9.07, 4.96], [2.82, 7.47, 0.55], [8.66, 11.18, 6.84], [9.06, 1.08, 10.41], [1.57, 4.81, 10.88], [9.22, 7.72, 9.15]], "Sr": [[7.15, 9.74, 10.54], [4.3, 4.91, 5.98], [7.45, 2.11, 1.8], [9.99, 4.58, 1.49], [4.22, 5.88, 9.56], [4.74, 0.46, 6.83], [10.71, 8.87, 0.63], [4.99, 4.97, 2.36], [7.08, 2.93, 5.47], [8.38, 9.68, 3.58], [2.16, 8.82, 9.21], [2.01, 7.77, 3.6], [9.15, 4.29, 9.46], [0.03, 8.93, 6.25], [4.48, 2.1, 10.53]]}}, "density": {"method": "The volume that VASP's r²SCAN+rVV10 gave after the learned potential's quench.", "known_error": "It was 4% from the measured density (root mean square) in 45 oxide glasses and dense films.", "g_per_cm3": 3.51}, "thermal_conductivity": {"method": "Calculated by the harmonic theory of Allen and Feldman, in r²SCAN+rVV10 without spin, by our plane-wave PAW DFT code. That relaxed the cell's atoms again at its volume, to 0.003 eV/Å, and found its force constants by perturbation theory, at 500 eV and Γ. They were interpolated to 4×4×4 wavevectors, with the long-ranged forces of the Born charges. A mode's diffusivity sums its couplings to the others by the heat flux, and we gave that sum's delta function a Gaussian's standard deviation of 1.3 meV, which is four spacings of the lower half of the modes. The modes have Bose–Einstein statistics, and the structure is frozen at every temperature. Anharmonicity, the long free paths of sound waves, any electrons' heat and a film's interfaces are left out.", "known_error": "It usually reads low, and it failed its check on films. For about 55 bulk oxide glasses at room temperature, it gave a median 0.8 of the measured value, and 0.65 to 1.1 for eight in ten. About a quarter of those were measured as diffusivities, which we multiplied by our own heat capacities. For 19 oxide and nitride films the median was 0.8 too, but that range was 0.5 to 1.6, and it predicted the changes between one laboratory's films no better than assuming none. In–Zn and In–Ga–Zn oxides read 0.45 to 0.75, and no oxide of Hf or Zr could be checked. Other temperatures are nearly unchecked, and the cold values can be much lower still, as Si₃N₄'s was at 100 K.", "at_300_k_w_per_m_k": 0.62, "along_x_y_and_z_at_300_k_w_per_m_k": [0.574, 0.605, 0.682], "by_temperature_w_per_m_k": {"100 K": 0.336, "150 K": 0.448, "200 K": 0.524, "250 K": 0.579, "300 K": 0.62, "400 K": 0.675, "500 K": 0.709, "600 K": 0.73}}, "dielectric_response": {"method": "Perturbation theory in r²SCAN+rVV10 by our DFT code, on a shifted 2×2×2 mesh, with the ions' part from the harmonic modes at Γ. One soft mode can dominate that part in a cell.", "known_error": "These weren't themselves checked against measurements. In 356 oxide cells both constants were a median 2% above those of a method in VASP, whose static constant erred by about 25% against measured oxides. That one was 1.6 to 1.8 times too high for five of nine films with much La or Zr, and only 0.4 to 0.6 of the four highest measured constants, those of Nb₂O₅, SrTa₂O₆, LaLuO₃ and a bismuth borate.", "electronic_dielectric_constant": 3.32, "static_dielectric_constant": 10.8, "mean_born_charges_e": {"Ca": 2.35, "N": -2.33, "O": -1.96, "Si": 2.9, "Sr": 2.48}}, "run_times": ["r²SCAN+rVV10 relaxation, perturbation theory with a field and Allen–Feldman sums in our DFT code (102 atoms): 551 s on 16 vCPUs (AMD EPYC)."]}